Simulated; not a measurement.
{"formula": "Au3Zn2Ga2", "space_group": "C2/m", "property": "relaxed structure and formation energy", "method": {"name": "r²SCAN", "program": "our DFT code", "known_error": "On alloys and other crystals with few anions or none in our tests, it missed measured formation enthalpies by 0.05 eV per atom and volumes by 1.5% on average. Its competing phases and elements may have used any of our builds. Put on one zero, their energies agreed within 0.13 meV per atom in nine of ten, but about one magnetic run in fifty ended in another state."}, "notes": ["The values with spin–orbit coupling rest on a further run, with no atom moved. All the others leave it out. In our tests on six compounds, our DFT code and VASP differed by 0.01 eV per atom on average in the coupling's effect on the formation energy.", "The hull is built from a list of measured and predicted phases of these elements, in the same method. Most of those were relaxed by a learned potential and then loosely by DFT, which in a few left the potential's cell as it was.", "In our tests the cohesive energies of 22 transition metals missed by 0.4 eV per atom on average, and a compound carries its elements' errors in proportion.", "The states at the Fermi level are averaged over about 0.1 eV.", "A label such as Au1 counts that element's sites, in the structure's order.", "The formation energy is relative to fcc Au, hcp Zn and α-Ga.", "Our list of phases has no other structure of this formula, so none was compared."], "structure": {"cell": {"a": 8.089, "b": 4.119, "c": 8.081, "beta": 116.28}, "sites": [["Au", "2a", 0, 0, 0], ["Au", "4i", 0.2685, 0, 0.729], ["Zn", "4i", 0.3622, 0, 0.1289], ["Ga", "4i", 0.091, 0, 0.3759]], "relaxed_in": "r²SCAN", "before_relaxation": {"source": "a calculated one from the Alexandria database", "space_group": "C2/m", "cell": {"a": 8.024, "b": 4.3, "c": 7.954, "beta": 113.07}, "sites": [["Au", "2a", 0, 0, 0], ["Au", "4i", 0.2664, 0, 0.7331], ["Zn", "4i", 0.3643, 0, 0.1271], ["Ga", "4i", 0.099, 0, 0.3778]]}}, "values": {"formation_energy_eV_per_atom": -0.17, "energy_above_hull_meV_per_atom": 59, "cohesive_energy_eV_per_atom": 2.87, "band_gap_eV": 0.0, "states_at_fermi_level_per_eV_per_atom": 0.3, "unenhanced_sommerfeld_coefficient_mJ_per_K2_per_mol_of_atoms": 0.7, "density_g_per_cm3": 11.85, "volume_Å3_per_atom": 17.24, "magnetic_order": "none", "formation_energy_with_spin_orbit_eV_per_atom": -0.185, "band_gap_with_spin_orbit_eV": 0.0, "states_at_fermi_level_with_spin_orbit_per_eV_per_atom": 0.3, "dimensions_of_bonding": 3, "is_polar": false, "nearest_neighbours_Å": {"Au–Ga": 2.56, "Au–Zn": 2.64}, "neighbours": {"Au1": "6 Zn (2 at 2.64 and 4 at 2.76 Å), 2 Ga at 2.79 Å and 4 Au at 2.99 Å [cuboctahedron]", "Au2": "4 Ga (1 at 2.56, 1 at 2.64 and 2 at 2.67 Å), 4 Zn (1 at 2.68, 2 at 2.78 and 1 at 2.97 Å) and 2 Au at 2.99 Å", "Zn": "7 Au at 2.64 to 2.97 Å, 2 Ga at 2.89 Å and 2 Zn at 2.92 Å", "Ga": "5 Au at 2.56 to 2.79 Å, 2 Zn at 2.89 Å and 3 Ga (1 at 2.97 and 2 at 3.21 Å)"}, "lowest_mixture_of_other_formulas": [{"formula": "AuZn", "space_group": "P2_13", "share_of_atoms": 0.571, "formation_energy_eV_per_atom": -0.232, "structure_is_by_analogy": true}, {"formula": "AuGa2", "space_group": "Fm-3m", "share_of_atoms": 0.429, "formation_energy_eV_per_atom": -0.225, "structure_is_from": "the Materials Project"}], "energy_above_that_mixture_meV_per_atom": 59}, "notes_on_the_results": {"notes": ["DFT reaches this structure both by itself and after a learned potential has taken the relaxation's first steps. No distortion of lower symmetry was looked for, except any that an order of spins or orbitals brings, so the crystal may be unstable against one.", "The AuZn in the mixture lies 10 meV per atom below a measured form, which is in space group Pm-3m (COD 1510322).", "No lower state came from starting with parallel spins."]}, "run_times": {"relaxation_and_ground_state": ["The learned potential PET-MAD, first guess at the structure, which DFT may not use (7 atoms): 16 s on 4 vCPUs (AMD EPYC).", "Our DFT code, r²SCAN single point, 6 runs (7 atoms): from 11 s (81 k-points, spin-polarised) to 26 s (720 k-points) on 4 vCPUs (AMD EPYC), summing to 1.7 min.", "Our DFT code, r²SCAN relaxation (7 atoms, 375 k-points, 9 steps): 18 s on 16 vCPUs (AMD EPYC).", "Our DFT code, r²SCAN relaxation (7 atoms, 120 k-points, 5 steps): 16 s on 4 vCPUs (AMD EPYC).", "Our DFT code, r²SCAN single point with band energies (7 atoms, 400 k-points, bands at 477 k-points): 12 s on 16 vCPUs (AMD EPYC).", "Our DFT code, r²SCAN single point with density of states (7 atoms, 192 k-points, 1,536-point k-mesh for the density of states): 12 s on 16 vCPUs (AMD EPYC).", "Our DFT code, r²SCAN+SOC single point with density of states (7 atoms, 192 k-points, 1,536-point k-mesh for the density of states): 36 s on 16 vCPUs (AMD EPYC).", "Together these used 30 vCPU-minutes."]}}